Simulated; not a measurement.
{"formula": "Rh3Pt4Cu2", "space_group": "C2/m", "property": "magnetic ground state among collinear orders", "method": {"name": "r²SCAN", "program": "dft", "known_error": "On metals with no moment on V to Ni or in an f shell in our tests, it told rightly whether a magnet has a net moment or is an antiferromagnet in 4 of 7, gave moments to 7 of 18 that have no magnetic order, and made weak magnets' moments several times too large. Its competing phases and elements may have used any of our builds. Put on one zero, their energies agreed within 0.13 meV per atom in nine of ten, but about one magnetic run in fifty ended in another state."}, "notes": ["The values leave out spin–orbit coupling."], "structure": {"cell": {"a": 8.533, "b": 3.813, "c": 8.155, "beta": 108.08}, "sites": [["Rh", "2a", 0, 0, 0], ["Rh", "4i", 0.3348, 0, 0.4504], ["Pt", "4i", 0.0017, 0, 0.3302], ["Pt", "4i", 0.3343, 0, 0.111], ["Cu", "4i", 0.3305, 0, 0.7767]], "relaxed_in": "r²SCAN", "starting_structure": "a calculated one from the Alexandria database"}, "values": {"magnetic_order": "none", "kind_of_order_is_decided_in_this_method": true, "net_moment_μB_per_formula_unit": 0.0}, "ground_state": {"method": "r²SCAN", "program": "dft", "energy_above_hull_meV_per_atom": 46}, "notes_on_the_results": {"notes": ["No lower state came from starting with parallel or opposed spins. The first, coarse run had moments, which died in the relaxation."]}}